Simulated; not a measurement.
{"formula": "Pd8PtAl2", "space_group": "C2/m", "property": "plasma frequency and Fermi velocity", "method": {"name": "r²SCAN", "program": "The DFT code and BoltzTraP2 26.3.1", "known_error": "In our tests on 28 metals, its plasma frequencies missed the measured ones by 13% in the median and were mostly too high, most of all in the magnets Fe and FeSn, at 1.7 and 2.6 times the measured."}, "notes": ["The sums over the Fermi surface are at 300 K, without spin–orbit coupling. The plasma frequency is Drude's, unscreened. All electrons are taken to have one mean free path λ, which isn't calculated. Correlations that make electrons heavier are left out."], "caution": "Some of these results are doubtful; see the notes after them.", "values": {"plasma_frequency_eV": 3.89, "rms_fermi_velocity_1e5_m_per_s": 3.74, "resistivity_times_mean_free_path_1e-16_ohm_m2": 14.0, "lowest_plasma_frequency_eV": 3.29, "highest_plasma_frequency_eV": 4.22, "resistivity_times_mean_free_path_along_best_axis_1e-16_ohm_m2": 11.5, "resistivity_times_mean_free_path_along_worst_axis_1e-16_ohm_m2": 19.5}, "structure": {"cell": {"a": 13.686, "b": 3.995, "c": 6.258, "beta": 109.47}, "sites": [["Pd", "4i", 0.1052, 0, 0.4654], ["Pd", "4i", 0.1789, 0, 0.9248], ["Pd", "4i", 0.3472, 0, 0.784], ["Pd", "4i", 0.4567, 0, 0.269], ["Pt", "2a", 0, 0, 0], ["Al", "4i", 0.2817, 0, 0.3434]], "relaxed_in": "r²SCAN", "starting_structure": "a calculated one from the Alexandria database"}, "ground_state": {"method": "r²SCAN", "program": "dft", "energy_above_hull_meV_per_atom": 25, "magnetic_order": "none"}, "notes_on_the_results": {"notes": ["The plasma frequency is 4.22 eV at 21° from the normal to the ab plane, 4.09 along b and 3.29 along [10−1], with a root mean square of 3.89. On their own k-mesh, these sums have 0.61 states per eV and atom at the Fermi level.", "The resistivity times λ is 11.5 × 10⁻¹⁶ Ω m² along b, 13.1 at 19° from the normal to the ab plane and 19.5 at 19° from a, with a harmonic mean of 14.0.", "A check of the slopes at some points suggests that the interpolation makes the plasma frequency about 3% too low."]}, "run_times": {"this_property": ["r²SCAN single point with band energies, 39 runs (11 atoms, 300 k-points): from 12 s (bands at 128 k-points) to 34 s (bands at 879 k-points) on 16 vCPUs, summing to 14 min.", "BoltzTraP2, band interpolation and Boltzmann transport, 4 runs (11 atoms): from 6 s (7 bands, 128 irreducible k-points) to 40 s (8 bands, 2,646 irreducible k-points) on 4 vCPUs (Intel Xeon), summing to 65 s.", "BoltzTraP2, band interpolation and Boltzmann transport, 2 runs (11 atoms, 8 bands): 2.5 min (7,352 irreducible k-points) and 18 min (16,704 irreducible k-points) on 32 vCPUs.", "Together these used 14 vCPU-hours."]}}